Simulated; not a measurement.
{"step": "the O vacancy + H₂ → 2 H on its cations", "site": "a vacancy of O", "place": "1.8 Å into the amorphous InGaZn₄O₇ from interface 1, amorphous InGaZn₄O₇ under amorphous HfO₂", "stack": "amorphous HfO₂ on amorphous InGaZn₄O₇", "series": ["the reactions of one O vacancy (at O92, a vacancy of O) in a stack of amorphous HfO₂ on amorphous InGaZn₄O₇, by the reagent", "the step the O vacancy + H₂ → 2 H on its cations, at the O vacancy of amorphous InGaZn₄O₇ in a stack of amorphous HfO₂ on amorphous InGaZn₄O₇, by its depth at interface 1, amorphous InGaZn₄O₇ under amorphous HfO₂"], "model": "The clean cell has 263 atoms and is 11.0 × 11.0 Å in the plane. It repeats 14 Å of amorphous InGaZn₄O₇ and 12 Å of amorphous HfO₂, with no vacuum. The periodic stack has 14 Å of amorphous InGaZn₄O₇ and 12 Å of amorphous HfO₂, with two abrupt interfaces and no hydrogen. Both glasses were melted and quenched together, with walls to keep their cations from mixing, on the learned potential NEP89, and then annealed on the learned potential PET-MAD, while a restraint kept the layers from polarising along the normal. This one was chosen from 10 that r²SCAN relaxed, by their energies, gaps, built-in fields and odd coordinations. r²SCAN aged it by keeping whichever of 560 local disturbances lowered it, and relaxed its atoms and its period at a fixed area. It is one model of many possible local structures.", "method": "Plane-wave PAW DFT in our DFT code, with waves that fade out about a cutoff of 510 eV and end at 561, the one k-point (¼, ¼, ¼) and 0.01 eV of Gaussian smearing. A model of springs sketched routes for this step, with its possible partners and the sides from which they meet. PET-MAD and another learned potential followed those, and proposed 4 routes. The meta-GGA r²SCAN took a single point at each one's top, and relaxed the ends of each, with all atoms free in a fixed lattice. It ran a climbing-image nudged elastic band of five inner images on 1 of them. The screened hybrid HSE06 then relaxed that route's ends and band again. The values in the double range-separated hybrid HISS are single points on HSE06's structures. The values in r²SCAN+rVV10 and the GGA RPBE are single points on r²SCAN's structures. The periodic images of each stage's fitted dipole are removed by this study's own model of layered dielectrics. Every functional's start, top and end were solved with a search for lower electronic states. This is one step at one site of one model, and another mechanism can be lower. The energies have no vibrations, tunnelling or temperature.", "known_errors": "Against 10 measured activation energies of H₂'s reaction with dangling bonds and of the H's loss, with zero-point terms, HSE06 was 0.35 eV off on average (16% of their size). That missed our marks, but beat predicting no change between like cases. The others' mean misses were: HISS 0.36 eV (17%), r²SCAN 0.39 eV (18%). At the Si and Ge of a channel, its barriers counted from H₂ in the gas were on average 0.33 eV too low (21%), and its energies to free an H atom 0.48 eV too high (18%). Some of the measured barriers count from H₂ dissolved in the oxide, which could move that first error by 0.1 eV (6%) either way. Those are all in Si, SiGe, SiC or SiO₂, and no other material's, passivant's or step's energy was checked. In 162 cases drawn at random, a wider search from another seed found a top over 0.1 eV lower in r²SCAN for 11, by up to 1.05 eV (65% of its barrier). In 124 cases, VASP's r²SCAN barrier on the same structures differed by 0.01 eV on average (0.9%). A site alone was relaxed once from the clean stack's structure, with no search for lower forms. ", "notes": ["In HSE06 the program warned that an end may lie above its minimum, which would make the barrier from it too low.", "In HSE06 the path passes a well of at least 0.29 eV, so it is more than one step, and only one of its tops was climbed.", "In r²SCAN the path passes a well of at least 0.28 eV, so it is more than one step, and only one of its tops was climbed.", "The two paths differ in whether Ga9–O241 changes, so some of the functionals' spread may come from that.", "In HSE06, HISS, r²SCAN, r²SCAN+rVV10 and RPBE the start has two electrons in the stack's own bands, or on atoms further from the site. Its energy then may depend on this thin cell, so no barrier or reaction energy uses it.", "In HSE06 and HISS the top has an electron in the stack's own bands, or on atoms further from the site. Its energy then may depend on this thin cell, so no barrier or reaction energy uses it."], "conventions": "The reaction energy is the end's less the start's. Each is this route's own local minimum, with the reactants or the products side by side, and their lowest form can lie well under it. Atoms keep their numbers in the clean stack, but for added ones and the site's own H, which follow those, and z runs across the layers. Each near atom is given in one periodic image, so a bond may cross the cell's edge. An IAO charge is an atom's charge in our DFT code's intrinsic atomic orbitals.", "bonds_in_HSE06": {"broken": ["Ga9–O241", "Zn37–O210", "Zn50–O104", "Zn64–O111", "Hf168–O218", "H264–H265"], "formed": ["Ga9–H264", "In14–H265", "Zn31–O104", "Zn50–O111", "Zn64–H265", "Hf158–O210"]}, "reverse_barrier_eV": {"r²SCAN": 1.14, "r²SCAN+rVV10": 1.12, "RPBE": 0.73}, "eV over the neutral site alone and H₂ in the gas": {"top": {"r²SCAN": 1.41, "r²SCAN+rVV10": 1.31, "RPBE": 2.13}, "end": {"HSE06": 0.24, "HISS": -0.19, "r²SCAN": 0.27, "r²SCAN+rVV10": 0.19, "RPBE": 1.4}}, "paths": {"HSE06": {"distance_along_it_angstrom": [0.0, 1.11, 2.68, 4.49, 7.15, 10.11, 12.82], "uncorrected_energy_eV": [0.0, 0.01, 0.35, -0.34, -0.79, -0.5, -0.99], "lengths_angstrom": {"Ga9–O241": [2.0, 2.0, 1.98, 2.32, 2.29, 2.62, 2.3], "Ga9–H264": [2.08, 2.05, 1.99, 1.54, 1.59, 1.54, 1.58], "In14–H264": [2.3, 2.45, 2.77, 2.97, 2.42, 2.63, 2.33], "In14–H265": [2.43, 2.31, 2.53, 1.71, 2.49, 1.73, 1.98], "Zn31–O104": [2.88, 2.88, 2.85, 2.84, 2.81, 2.81, 2.14], "Zn32–H264": [2.57, 3.3, 3.31, 2.63, 2.75, 2.66, 2.88], "Zn37–O210": [2.12, 2.11, 2.09, 2.1, 2.65, 3.05, 3.26], "Zn50–O104": [2.01, 2.01, 2.01, 2.03, 2.02, 2.03, 2.83], "Zn50–O111": [2.89, 2.9, 2.91, 3.01, 2.75, 2.73, 1.93], "Zn53–H265": [2.51, 2.39, 2.24, 3.28, 4.36, 2.89, 2.34], "Zn64–O111": [1.98, 1.99, 1.99, 1.97, 1.98, 2.04, 2.95], "Zn64–H265": [3.17, 3.66, 3.49, 3.91, 4.11, 1.91, 1.65], "Hf158–O210": [3.27, 3.27, 3.29, 3.28, 2.74, 2.36, 2.29], "Hf168–O218": [2.63, 2.66, 2.83, 2.91, 2.92, 2.91, 2.96], "H264–H265": [0.76, 0.76, 0.76, 1.92, 2.48, 2.16, 2.52]}}, "r²SCAN": {"distance_along_it_angstrom": [0.0, 1.65, 3.41, 5.47, 6.97, 9.36, 11.66], "uncorrected_energy_eV": [0.0, 0.02, 0.52, -0.45, -0.32, -0.17, -0.64], "lengths_angstrom": {"Ga9–H264": [2.09, 2.05, 1.72, 1.55, 1.54, 1.54, 1.58], "In14–H264": [2.3, 2.57, 2.8, 2.86, 2.64, 2.6, 2.34], "In14–H265": [2.4, 2.38, 1.97, 1.88, 1.89, 1.77, 2.01], "Zn31–O104": [2.87, 2.85, 2.85, 2.84, 2.83, 2.73, 2.17], "Zn32–H264": [2.57, 3.3, 2.78, 2.63, 2.66, 2.71, 2.88], "Zn37–O210": [2.13, 2.07, 2.1, 2.11, 2.95, 3.09, 3.25], "Zn50–O104": [2.0, 2.0, 2.03, 2.01, 2.01, 2.09, 2.79], "Zn50–O111": [2.86, 2.9, 3.02, 2.94, 2.84, 2.28, 1.92], "Zn53–H265": [2.58, 2.3, 2.61, 3.63, 3.75, 2.72, 2.33], "Zn64–O111": [1.98, 1.99, 1.97, 1.96, 1.97, 2.32, 2.93], "Zn64–H265": [3.19, 3.56, 3.26, 3.9, 3.62, 1.71, 1.63], "Hf158–O210": [3.29, 3.28, 3.3, 3.24, 2.44, 2.37, 2.3], "Hf168–O218": [2.63, 2.71, 2.89, 2.87, 2.92, 2.9, 2.96], "H264–H265": [0.76, 0.76, 0.87, 2.14, 2.27, 2.14, 2.54]}}}, "hydrogen's_vibrations_in_r²SCAN": {"moving_atoms_with_all_others_held": ["H264", "H265"], "harmonic_modes_per_cm": {"start": [298, 490, 561, 870, 1036, 4080], "top": [511, 676, 783, 864, 1408, 2256], "end": [628, 677, 817, 1054, 1549, 1874], "H₂ in the gas": [4437]}, "note": "The top's unstable mode needs atoms that are held here, so it isn't among these, and the top's zero-point term keeps a mode too many.", "zero_point_energy_to_add_eV": {"barrier": {"H": -0.052, "D": -0.037}, "top_over_H₂_in_the_gas": {"H": 0.13, "D": 0.09}, "reverse_barrier": {"H": -0.006, "D": -0.004}, "reaction_energy": {"H": -0.046, "D": -0.032}}}, "rates": {"about": "Estimates as (kT/h) exp(−barrier/kT), with any zero-point term above, and with no entropy or tunnelling. They are for atoms that already lie as at that end, so the supply of a reactant isn't in them. A barrier under 0.15 eV has none, nor has a path with no top between its ends, or an end that is held or that lies over a dip. The isotope ratio is from the harmonic partition functions of the modes above. An error of 0.1 eV is a factor of 18 at 125 °C, and of 6 at 400 °C.", "reverse at 125 °C": {"log10_per_second": {"r²SCAN": -1.4, "r²SCAN+rVV10": -1.2, "RPBE": 3.8}, "spread_in_decades": 5.2, "rate_over_that_with_D_for_every_moving_H": 1.0}, "reverse at 400 °C": {"log10_per_second": {"r²SCAN": 4.7, "r²SCAN+rVV10": 4.8, "RPBE": 7.7}, "spread_in_decades": 3.0, "rate_over_that_with_D_for_every_moving_H": 1.0}}, "electrons_in_HSE06": {"gap of amorphous InGaZn₄O₇, eV": 2.47, "start": {"iao_charges": {"H264": 0.02, "H265": 0.06, "Ga9": 0.95, "Zn53": 1.47, "In14": 1.02, "Zn32": 1.5}}, "top": {"iao_charges": {"H264": 0.07, "H265": 0.02, "Ga9": 0.96, "Zn53": 1.48, "In14": 0.67, "Zn32": 1.51}, "hirshfeld_spins": {"In14": -0.16, "O137": -0.05, "O190": -0.04}}, "end": {"iao_charges": {"H264": -0.25, "H265": -0.42, "Ga9": 0.8, "Zn53": 1.5, "In14": 0.97, "Zn32": 1.5}, "localised orbitals over the valence edge of amorphous InGaZn₄O₇": [{"eV": 0.2, "spin": "both", "filling": 1.0, "largest_shares": {"H265": 0.22, "O111": 0.11, "O97": 0.09, "O132": 0.06}}]}}, "ends_in_HSE06": {"start": [{"atom": "H264", "bonds_angstrom": {"H265": 0.761}}, {"atom": "H265", "bonds_angstrom": {"H264": 0.761}}, {"atom": "Ga9", "bonds_angstrom": {"O122": 1.817, "O91": 1.819, "O83": 1.876, "O241": 1.996}, "bond_angles_degrees": [88.4, 98.2, 98.2, 99.7, 130.5, 150.0]}, {"atom": "Zn53", "bonds_angstrom": {"O111": 1.933, "O217": 1.982, "O142": 1.999, "O190": 2.062}, "bond_angles_degrees": [83.9, 105.3, 110.1, 114.4, 117.5, 119.9]}, {"atom": "In14", "bonds_angstrom": {"O137": 2.057, "O97": 2.165, "O143": 2.174, "O132": 2.212, "O190": 2.217}}, {"atom": "Zn32", "bonds_angstrom": {"O117": 1.964, "O190": 1.99, "O81": 2.024, "O241": 2.099}, "bond_angles_degrees": [86.3, 88.8, 106.7, 112.0, 119.4, 141.6]}], "end": [{"atom": "H264", "bonds_angstrom": {"Ga9": 1.58}}, {"atom": "H265", "bonds_angstrom": {"Zn64": 1.646, "In14": 1.978}, "bond_angles_degrees": [104.5]}, {"atom": "Ga9", "bonds_angstrom": {"H264": 1.58, "O91": 1.856, "O122": 1.866, "O83": 1.938}, "bond_angles_degrees": [90.3, 95.9, 96.2, 113.1, 113.2, 132.2]}, {"atom": "Zn53", "bonds_angstrom": {"O111": 1.97, "O217": 1.986, "O142": 2.043, "O190": 2.058}, "bond_angles_degrees": [79.8, 99.5, 103.4, 108.8, 120.5, 136.4]}, {"atom": "In14", "bonds_angstrom": {"H265": 1.978, "O137": 2.066, "O190": 2.192, "O97": 2.233, "O143": 2.268, "O132": 2.311}}, {"atom": "Zn32", "bonds_angstrom": {"O190": 1.966, "O241": 2.008, "O117": 2.016, "O81": 2.045}, "bond_angles_degrees": [87.8, 93.7, 108.0, 115.7, 117.1, 133.9]}]}, "near_atoms_in_HSE06_angstrom": {"start": {"H265": [0.03, -0.25, -0.71], "H264": [-0.32, -0.12, -0.05], "Ga9": [0.4, -2.06, 0.15], "O190": [-0.43, 1.78, 0.82], "Zn53": [1.55, 1.32, 0.53], "O241": [-0.23, -1.41, 1.93], "In14": [-1.59, 1.52, -1.05], "Zn32": [-0.65, 0.59, 2.39], "O83": [1.13, -1.71, -1.54], "O111": [1.96, 1.29, -1.36], "O122": [-1.14, -2.86, -0.4], "O217": [2.36, -0.03, 1.74], "O132": [-0.68, 0.58, -2.84], "Zn59": [-0.26, -1.34, -3.02], "Zn28": [-2.78, -1.73, -0.4], "O91": [1.86, -2.76, 0.97], "O117": [-2.54, 0.05, 2.43], "Zn64": [0.91, 1.82, -2.95], "O137": [-3.02, 0.17, -0.46], "O97": [-0.86, 3.52, -1.43], "O142": [1.87, 3.08, 1.42], "Hf167": [-2.23, -1.99, 2.88], "Zn37": [-3.74, 1.11, 1.19], "Hf174": [0.09, 3.6, 2.18], "O81": [-0.03, 2.11, 3.58], "O185": [1.01, -0.51, 4.36], "O143": [-2.82, 2.14, -2.74], "Zn36": [-2.24, 4.16, -0.25], "Zn62": [3.34, 2.68, -2.01], "Zn50": [4.61, 0.9, -0.29], "O109": [2.86, 1.59, -3.72], "Zn33": [0.71, 4.74, -1.16], "O199": [-1.85, -0.91, 4.65], "O220": [-3.78, 3.1, 0.4], "O104": [4.27, 2.88, -0.19], "O85": [0.39, 3.36, -3.99], "O210": [-3.78, 2.13, 3.05], "O95": [2.5, 4.46, -2.05], "Zn31": [3.58, -5.41, -0.87], "Hf168": [3.96, 3.37, 4.77], "O218": [2.8, 1.71, 6.44], "Hf158": [-3.83, 3.62, 5.96]}, "top, those over 0.1 Å from the start": {"H265": [0.0, 0.0, 0.0], "H264": [0.46, -0.11, -0.59], "Ga9": [0.38, -1.99, 0.06], "O190": [-0.28, 1.83, 0.99], "Zn53": [1.65, 1.4, 0.6], "In14": [-1.78, 1.43, -1.08], "O83": [1.37, -1.67, -1.54], "O122": [-1.11, -2.35, -0.96], "Zn59": [-0.31, -1.38, -2.88], "Zn28": [-2.84, -1.64, -0.5], "Zn64": [0.83, 1.84, -2.85], "O137": [-3.53, 0.16, -0.63], "O142": [2.01, 3.1, 1.59], "O81": [0.0, 2.15, 3.68], "O143": [-2.9, 2.16, -2.83], "O109": [2.73, 1.55, -3.74], "O199": [-1.79, -0.92, 4.56], "O220": [-3.83, 3.19, 0.43], "Hf168": [4.06, 3.46, 4.73]}, "end, those over 0.1 Å from the start": {"H265": [0.7, 1.97, -1.5], "H264": [0.21, -0.14, -0.21], "Ga9": [0.48, -1.69, -0.01], "O190": [-0.37, 1.92, 0.87], "O241": [-0.27, -1.23, 2.12], "In14": [-1.18, 1.49, -1.12], "Zn32": [-0.69, 0.72, 2.39], "O83": [1.37, -1.77, -1.73], "O111": [2.74, 0.98, -0.99], "O122": [-0.98, -2.75, -0.5], "O217": [2.4, 0.0, 1.84], "O132": [-0.59, 0.39, -3.07], "Zn59": [-0.12, -1.47, -3.15], "Zn28": [-2.64, -1.66, -0.52], "O91": [1.78, -2.62, 0.93], "O117": [-2.68, 0.4, 2.52], "Zn64": [0.86, 1.77, -3.12], "O137": [-2.71, 0.24, -0.5], "O97": [-0.99, 3.69, -1.41], "Hf167": [-2.21, -1.8, 2.8], "Zn37": [-3.68, 1.13, 0.95], "Hf174": [0.18, 3.65, 2.19], "O81": [0.06, 2.18, 3.61], "O185": [1.14, -0.54, 4.48], "O143": [-2.64, 2.03, -2.78], "Zn36": [-2.19, 4.18, -0.06], "Zn62": [3.21, 2.65, -1.84], "Zn50": [4.5, 0.56, -0.34], "O109": [2.74, 1.48, -3.66], "O220": [-3.76, 3.12, 0.64], "O104": [4.26, 3.38, -0.31], "O85": [0.29, 3.34, -4.1], "O210": [-3.97, 2.67, 3.81], "O95": [2.42, 4.39, -2.16], "Zn31": [3.71, -5.62, -0.86], "Hf168": [4.08, 3.44, 4.73], "O218": [2.69, 1.6, 6.58], "Hf158": [-3.74, 3.64, 5.87]}}, "other_routes_in_r²SCAN": ["Its end relaxed to the start's bonds, or most of the way.", "Its end relaxed to quite another structure."], "run_times": ["r²SCAN relaxation in our DFT code (263 atoms): 108 s on 16 vCPUs (AMD EPYC).", "r²SCAN single point with a search for lower states in our DFT code, 5 runs (262 to 264 atoms): 173 to 272 s each on 32 vCPUs (AMD EPYC).", "sketches of the reaction's routes from a model of springs: 5 s on 2 vCPUs (AMD EPYC).", "searches for saddles and their ends with a learned potential, and not DFT (264 atoms): 58 s on one shared H100.", "search of the reaction's routes with the learned potential PET-MAD (264 atoms): 1,083 s on 16 vCPUs (AMD EPYC).", "r²SCAN single point in our DFT code, 4 runs (264 atoms): 90 to 97 s each on 16 vCPUs (AMD EPYC).", "r²SCAN relaxation of a reaction's end in our DFT code, 9 runs (262 to 264 atoms): 250 to 462 s each on 16 vCPUs (AMD EPYC, Intel Xeon).", "r²SCAN elastic band in our DFT code (264 atoms): 2,113 s on 32 vCPUs (AMD EPYC).", "HSE06 relaxation in our DFT code (263 atoms): 42 s on one H200.", "HSE06 single point with a search for lower states in our DFT code (263 atoms): 1,211 s on 32 vCPUs (AMD EPYC).", "HSE06 relaxation of a reaction's end in our DFT code, 3 runs (262 to 264 atoms): 30 to 33 s each on one H200.", "HSE06 elastic band in our DFT code (264 atoms): 286 s on one H200.", "HSE06 single point with a search for lower states in our DFT code, 4 runs (262 to 264 atoms): 63 to 132 s each on one H200.", "HISS single point with a search for lower states in our DFT code, 3 runs (264 atoms): 91 to 134 s each on one H200.", "HISS single point with a search for lower states in our DFT code (263 atoms): 1,617 s on 32 vCPUs (AMD EPYC).", "HISS single point with a search for lower states in our DFT code (262 atoms): 92 s on one H100.", "RPBE single point with a search for lower states in our DFT code, 5 runs (262 to 264 atoms): 102 to 141 s each on 32 vCPUs (AMD EPYC, Intel Xeon).", "r²SCAN+rVV10 single point with a search for lower states in our DFT code, 5 runs (262 to 264 atoms): 128 to 178 s each on 32 vCPUs (AMD EPYC, Intel Xeon).", "r²SCAN displacements of hydrogen in our DFT code, 3 runs (264 atoms): 688 to 780 s each on 16 vCPUs (AMD EPYC)."]}